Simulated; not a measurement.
{"formula": "AsF5", "space_group": "P6_3/mmc", "property": "Bader charges", "method": {"name": "r²SCAN+rVV10, with Bader's analysis of the density", "program": "our DFT code", "known_error": "In our tests on over 100 crystals, our DFT code's and VASP's mean charges of an element differed by 0.01 e in the median, and by about 0.3 e at most, in perchlorates, where our DFT code's match a calculation with all the electrons."}, "notes": ["A Bader charge is not an oxidation state: in a salt it's usually smaller, and in an alloy it also counts how the atoms share the space.", "Our own script averages the atoms' charges, and gives any maximum of the density on a bond between two like atoms of a non-metal or metalloid to those atoms.", "The remaining notes are on the crystal's structure and ground state.", "In a crystal of molecules, the gap in r²SCAN+rVV10 was typically 35 to 45% narrower than by G₀W₀ in our tests."], "caution": "The crystal's structure or ground state is in some doubt; see the notes after the results.", "values": {"mean_charges_e": {"As": 3.21, "F": -0.64}, "mean_basin_volumes_Å3": {"As": 6.1, "F": 15.1}}, "structure": {"cell": {"a": 5.571, "c": 6.125}, "sites": [["As", "2c", "1/3", "2/3", 0.25], ["F", "4f", "1/3", "2/3", 0.5307], ["F", "6h", 0.1597, 0.3194, 0.25]], "relaxed_in": "r²SCAN+rVV10", "starting_structure": "a measured one from the Crystallography Open Database"}, "ground_state": {"method": "r²SCAN+rVV10", "program": "our DFT code", "energy_above_hull_meV_per_atom": 0, "magnetic_order": "none"}, "notes_on_the_results": {"notes": ["The remaining notes are on the crystal's structure and ground state.", "Its volume ends 11% smaller than in the measured structure from which it began. The calculation leaves out thermal and zero-point expansion.", "Only estimates put some other structures of this formula higher, so one may still be lower. They rest partly on a stored DFT result in our DFT code's r²SCAN+rVV10, and partly on a structure that a learned potential relaxed, and DFT didn't."]}, "run_times": {"this_property": ["Our DFT code, r²SCAN+rVV10 single point with Bader charges (12 atoms, 294 k-points): 21 s on 4 vCPUs (Intel Xeon)."]}}